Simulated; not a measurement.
{"formula": "Cs2RbMgCl5", "space_group": "Immm", "property": "effective masses", "method": {"name": "r²SCAN+rVV10 without spin–orbit coupling or phonons, as the bare bands' conductivity masses, averaged over each edge's carriers at 300 K", "program": "The DFT code and BoltzTraP2 26.3.1", "known_error": "In our tests against HSE06 with spin–orbit coupling, r²SCAN's mean masses were 8% off for the electrons of 12 semiconductors and 13% off for the holes of nine, which were mostly too light."}, "notes": ["A carrier's mass is the harmonic mean over directions.", "The distance to the next band is the least at one k-point, among the states within 0.1 eV of the edge.", "The remaining notes are on the crystal's structure and ground state.", "The gap of a halide in r²SCAN+rVV10 is typically 25 to 35% too narrow, by our tests."], "structure": {"cell": {"a": 4.927, "b": 7.357, "c": 16.014}, "sites": [["Cs", "4i", 0, 0, 0.2891], ["Rb", "2b", 0, 0.5, 0.5], ["Mg", "2d", 0.5, 0, 0.5], ["Cl", "2c", 0.5, 0.5, 0], ["Cl", "8l", 0, 0.255, 0.1109]], "relaxed_in": "r²SCAN+rVV10", "starting_structure": "a calculated one from the Alexandria database"}, "values": {"electron_mass_mₑ": 0.48, "electron_masses_by_direction_mₑ": {"along a": 0.45, "along b": 0.48, "along c": 0.52}, "electron_density_of_states_mass_mₑ": 0.47, "effective_density_of_conduction_states_at_300_K_per_cm3": 8.2e+18, "conduction_bottom_at": "Γ", "distance_to_the_next_conduction_band_eV": 0.7, "hole_mass_mₑ": 2.6, "hole_masses_by_direction_mₑ": {"along b": 0.95, "along a": 14, "along c": 19}, "hole_density_of_states_mass_mₑ": 4.5, "effective_density_of_valence_states_at_300_K_per_cm3": 2.4e+20, "valence_top_at": "Γ", "distance_to_the_next_valence_band_eV": 0.02}, "ground_state": {"method": "r²SCAN+rVV10", "program": "dft", "energy_above_hull_meV_per_atom": 40, "magnetic_order": "none"}, "run_times": {"this_property": ["r²SCAN+rVV10 single point with band energies (9 atoms, 45 k-points, bands at 40 k-points): 9 s on 4 vCPUs (Intel Xeon).", "r²SCAN+rVV10 single point with band energies, 4 runs (9 atoms, 45 k-points): from 9 s (bands at 223 k-points) to 19 s (bands at 320 k-points) on 16 vCPUs (Intel Xeon), summing to 60 s.", "BoltzTraP2, band interpolation and Boltzmann transport (9 atoms, 6 bands, 481 irreducible k-points): 8 s on 4 vCPUs (AMD EPYC).", "Together these used 17 vCPU-minutes."]}}